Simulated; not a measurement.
{"material": "amorphous B₀.₅Ga₀.₅O₁.₂₉N₀.₁₄ on InGaP₂", "family": "amorphous insulators on silicon, germanium and other cubic channels", "design": {"channel": "InGaP2", "host": "Ga", "guest": "B", "share": 0.5, "nitrogen": 0.1}, "what": "one periodic stack of amorphous B₀.₅Ga₀.₅O₁.₂₉N₀.₁₄ and InGaP₂(001), with two interfaces", "formula": "Ga58In24B34N10O99P40", "method": "A stack is periodic, with two abrupt interfaces on InGaP₂(001), and has no native oxide, interlayer, hydrogen or fixed charge. Both of the channel's faces end in Ga and In. The insulator has just enough extra anions to take the electrons of the faces' cut bonds. The channel is an unstrained, ordered cell of eight atoms, and not a random alloy. The insulator was melted and quenched between the faces by the learned potential PET-MAD, with every mass set to 25 u, under restraints that keep the channel whole, its back bonds free of anions, the anions apart and the film unpolarised. Then r²SCAN relaxed it for up to about eight steps at one k-point, with the channel's inner planes held, and lined up the two sides by the potentials at their atoms. The insulator's edges are medians over 6 cells of the glass alone, which PET-MAD quenched and r²SCAN relaxed. They are from PBE0 with 1/ε∞ of exact exchange, in one snapshot of PET-MAD's zero-point and 300 K vibrations. The channel's edges are HSE06's at r²SCAN's lattice, with the valence edge raised as spin–orbit coupling raises r²SCAN's. The code is our DFT code, but for the channel's lattice and spin–orbit shift and the glass's ε∞, which are VASP's.", "check_against_measurements": {"summary": "This method failed its check, against internal photoemission from one group on 12 channels and photoemission from seven groups on silicon. Between channels, a change in the insulator's conduction edge over the channel's valence edge was 0.68 eV off (root mean square), where 0.5 was allowed and predicting no change gives 0.70. A change of insulator was 0.69 eV off for electrons, against 0.64, and 0.87 for holes, against 0.92. Without silica, both were about twice as far off as predicting no change. Against internal photoemission, the conduction edges of insulators other than silica lay 0.5 eV too low on silicon, on average, and 0.5 eV too high on germanium. Barriers for holes were 0.7 eV too high on average, and Al₂O₃'s and HfO₂'s on silicon 0.9 to 2.3 eV too high. Nine of the alloy channels weren't compared, SiGe among them. The channel's gap, which the barrier for electrons subtracts, is unchecked, as are the density, the permittivity and the bonds.", "properties": {}}, "caveats": ["The potential feels no long-range field, and it sets where the ions near the interface end up, and so the interface's dipole. Melting eight pairs again in r²SCAN moved their mean barriers by up to 0.7 eV, and the standard errors leave that out.", "A stack has a gap if r²SCAN gives it over 0.3 eV at its one k-point. The others are averaged in, and the mean is unsound if they are the majority.", "By our own rule, a cell is partly crystallised if its cations' strongest Bragg peak is over half a perfect crystal's. Glassy ones have 0.15 to 0.4 of it, and some lie between.", "The hybrid's gaps of these glasses can miss those of real films by about 2 eV either way. Silica's is 9.9 eV against a measured 8.9 (Afanas'ev and Stesmans, 2000)."], "this_stack": {"electron_barrier_ev": 1.744, "hole_barrier_ev": 2.832, "r2scan_gap_at_one_k_point_ev": 1.934}, "mean_of_all_stacks": {"electron_barrier_ev": 1.923, "hole_barrier_ev": 2.654, "percent_with_a_gap": 90.0}, "partly_crystallised": false, "strongest_bragg_peak_of_the_cations": 0.117, "mean_atom_of_the_channel_faces": {"bonds_to_insulator_anions": 2.125, "bonds_to_insulator_cations": 0.062, "bonds_along_the_face": 0.0, "share_with_under_four_bonds": 0.062}, "largest_force_left_ev_angstrom": 0.101, "quench_ps": 14.1, "structure_from_learned_potential": {"lattice_angstrom": [[11.355, 0.0, 0.0], [0.0, 11.355, 0.0], [0.0, 0.0, 35.587]], "sites_fractional": [["Ga", 0.005, 0.9927, 0.3976], ["In", 0.2, 0.2213, 0.4083], ["Ga", 0.987, 0.5062, 0.3926], ["In", 0.2721, 0.7863, 0.3967], ["Ga", 0.5, 0.9933, 0.3893], ["In", 0.7699, 0.2684, 0.3995], ["Ga", 0.5374, 0.5608, 0.3901], ["In", 0.7713, 0.799, 0.4073], ["P", 0.1157, 0.372, 0.3607], ["P", 0.3734, 0.1347, 0.3625], ["P", 0.1191, 0.8778, 0.3559], ["P", 0.3844, 0.6386, 0.3564], ["P", 0.6147, 0.386, 0.363], ["P", 0.8887, 0.1292, 0.3593], ["P", 0.6256, 0.8701, 0.3561], ["P", 0.8747, 0.6433, 0.36], ["Ga", 0.0028, 0.2516, 0.3193], ["In", 0.2541, 0.0072, 0.3184], ["Ga", 0.0002, 0.7497, 0.319], ["In", 0.2501, 0.4977, 0.3201], ["Ga", 0.4948, 0.2524, 0.3213], ["In", 0.7547, 0.0059, 0.3188], ["Ga", 0.5058, 0.7532, 0.3168], ["In", 0.7537, 0.5059, 0.3195], ["P", 0.1144, 0.125, 0.2792], ["P", 0.3856, 0.375, 0.2792], ["P", 0.1144, 0.625, 0.2792], ["P", 0.3856, 0.875, 0.2792], ["P", 0.6144, 0.125, 0.2792], ["P", 0.8856, 0.375, 0.2792], ["P", 0.6144, 0.625, 0.2792], ["P", 0.8856, 0.875, 0.2792], ["Ga", 0.0, 0.0, 0.2393], ["In", 0.25, 0.25, 0.2393], ["Ga", 0.0, 0.5, 0.2393], ["In", 0.25, 0.75, 0.2393], ["Ga", 0.5, 0.0, 0.2393], ["In", 0.75, 0.25, 0.2393], ["Ga", 0.5, 0.5, 0.2393], ["In", 0.75, 0.75, 0.2393], ["P", 0.1144, 0.375, 0.1994], ["P", 0.3856, 0.125, 0.1994], ["P", 0.1144, 0.875, 0.1994], ["P", 0.3856, 0.625, 0.1994], ["P", 0.6144, 0.375, 0.1994], ["P", 0.8856, 0.125, 0.1994], ["P", 0.6144, 0.875, 0.1994], ["P", 0.8856, 0.625, 0.1994], ["Ga", 0.0, 0.25, 0.1595], ["In", 0.25, 0.0, 0.1595], ["Ga", 0.0, 0.75, 0.1595], ["In", 0.25, 0.5, 0.1595], ["Ga", 0.5, 0.25, 0.1595], ["In", 0.75, 0.0, 0.1595], ["Ga", 0.5, 0.75, 0.1595], ["In", 0.75, 0.5, 0.1595], ["P", 0.1144, 0.125, 0.1197], ["P", 0.3856, 0.375, 0.1197], ["P", 0.1144, 0.625, 0.1197], ["P", 0.3856, 0.875, 0.1197], ["P", 0.6144, 0.125, 0.1197], ["P", 0.8856, 0.375, 0.1197], ["P", 0.6144, 0.625, 0.1197], ["P", 0.8856, 0.875, 0.1197], ["Ga", 0.0001, 0.9977, 0.0776], ["In", 0.2477, 0.2501, 0.0794], ["Ga", 0.0024, 0.497, 0.0794], ["In", 0.2475, 0.7516, 0.0797], ["Ga", 0.5023, 0.9964, 0.0821], ["In", 0.7563, 0.245, 0.0808], ["Ga", 0.5015, 0.5009, 0.0809], ["In", 0.757, 0.7457, 0.0784], ["P", 0.1168, 0.3758, 0.0381], ["P", 0.3828, 0.1141, 0.0431], ["P", 0.1138, 0.8702, 0.0366], ["P", 0.3846, 0.6215, 0.0419], ["P", 0.6305, 0.3845, 0.0435], ["P", 0.8787, 0.1211, 0.0369], ["P", 0.6231, 0.8842, 0.0429], ["P", 0.8922, 0.617, 0.0383], ["Ga", 0.9919, 0.2544, 0.0011], ["In", 0.2719, 0.9714, 0.0001], ["Ga", 0.0183, 0.7229, 0.9955], ["In", 0.2448, 0.5149, 0.9983], ["Ga", 0.5075, 0.2518, 0.0158], ["In", 0.7238, 0.0203, 0.9951], ["Ga", 0.5058, 0.7532, 0.0092], ["In", 0.7724, 0.4824, 0.9969], ["B", 0.5126, 0.1521, 0.9456], ["O", 0.0606, 0.643, 0.5563], ["O", 0.1436, 0.2305, 0.7471], ["Ga", 0.6617, 0.0364, 0.563], ["O", 0.8135, 0.1225, 0.8336], ["O", 0.3151, 0.5492, 0.8188], ["O", 0.3735, 0.8036, 0.6317], ["O", 0.5928, 0.2064, 0.6516], ["O", 0.8852, 0.3495, 0.973], ["O", 0.153, 0.1101, 0.9085], ["O", 0.9914, 0.6705, 0.8645], ["O", 0.8057, 0.5381, 0.553], ["B", 0.0591, 0.551, 0.7888], ["O", 0.4446, 0.7508, 0.4945], ["O", 0.3126, 0.4235, 0.9395], ["O", 0.0435, 0.907, 0.5762], ["O", 0.0969, 0.3084, 0.4613], ["O", 0.6595, 0.6185, 0.6658], ["Ga", 0.0357, 0.3516, 0.7685], ["O", 0.7934, 0.0492, 0.6576], ["B", 0.5966, 0.1538, 0.4407], ["B", 0.3553, 0.7949, 0.6712], ["O", 0.5371, 0.6126, 0.9191], ["O", 0.306, 0.4848, 0.4953], ["O", 0.3877, 0.6131, 0.5435], ["Ga", 0.9141, 0.3799, 0.6786], ["B", 0.4807, 0.6874, 0.894], ["O", 0.8731, 0.2421, 0.6511], ["O", 0.5573, 0.9828, 0.763], ["Ga", 0.9681, 0.4245, 0.4639], ["B", 0.1285, 0.2715, 0.7104], ["Ga", 0.6317, 0.0483, 0.6479], ["O", 0.1136, 0.6653, 0.4929], ["O", 0.5859, 0.1651, 0.9775], ["B", 0.4164, 0.2168, 0.475], ["B", 0.2769, 0.3152, 0.6608], ["Ga", 0.3643, 0.5497, 0.6639], ["O", 0.4914, 0.5848, 0.6287], ["Ga", 0.6897, 0.035, 0.7343], ["B", 0.3867, 0.3373, 0.9548], ["O", 0.0494, 0.1352, 0.5965], ["B", 0.7779, 0.6182, 0.5803], ["Ga", 0.9643, 0.7676, 0.5622], ["O", 0.1895, 0.2434, 0.6796], ["Ga", 0.4404, 0.9138, 0.9331], ["Ga", 0.142, 0.9982, 0.6089], ["B", 0.4984, 0.2331, 0.6721], ["O", 0.9118, 0.5077, 0.6494], ["O", 0.0367, 0.8435, 0.8316], ["O", 0.7878, 0.7523, 0.9169], ["O", 0.4357, 0.2453, 0.9354], ["O", 0.9438, 0.5286, 0.909], ["O", 0.695, 0.198, 0.7333], ["Ga", 0.9233, 0.3611, 0.9215], ["Ga", 0.9411, 0.0022, 0.5501], ["O", 0.0364, 0.3537, 0.7122], ["N", 0.2962, 0.0437, 0.5956], ["B", 0.9492, 0.0304, 0.7245], ["O", 0.4902, 0.1385, 0.4584], ["O", 0.7486, 0.9228, 0.9497], ["Ga", 0.421, 0.938, 0.5987], ["O", 0.9418, 0.124, 0.6996], ["N", 0.817, 0.1028, 0.564], ["O", 0.1513, 0.2572, 0.5309], ["O", 0.6196, 0.0907, 0.4097], ["N", 0.0767, 0.3038, 0.9203], ["O", 0.5095, 0.4719, 0.83], ["O", 0.3159, 0.2546, 0.4577], ["O", 0.964, 0.3399, 0.5837], ["O", 0.5277, 0.2086, 0.8054], ["O", 0.8033, 0.4525, 0.7126], ["B", 0.6775, 0.9481, 0.4897], ["Ga", 0.7412, 0.4597, 0.76], ["O", 0.8835, 0.3967, 0.4186], ["N", 0.0374, 0.554, 0.4395], ["O", 0.3525, 0.6866, 0.6876], ["B", 0.3059, 0.9446, 0.8438], ["O", 0.7556, 0.4056, 0.8125], ["N", 0.8835, 0.3063, 0.5021], ["O", 0.2736, 0.4472, 0.5586], ["Ga", 0.1815, 0.079, 0.7647], ["N", 0.0961, 0.0369, 0.8074], ["O", 0.2503, 0.953, 0.8784], ["O", 0.4229, 0.8775, 0.4205], ["B", 0.9863, 0.7364, 0.7062], ["O", 0.1545, 0.4691, 0.7854], ["O", 0.7122, 0.5323, 0.9428], ["Ga", 0.5197, 0.7847, 0.4513], ["O", 0.9175, 0.8101, 0.9679], ["B", 0.2778, 0.4661, 0.7944], ["O", 0.0301, 0.4836, 0.5147], ["O", 0.0687, 0.9936, 0.7312], ["Ga", 0.1637, 0.9097, 0.6944], ["B", 0.8639, 0.1332, 0.6706], ["O", 0.6199, 0.943, 0.5222], ["O", 0.2849, 0.9826, 0.9416], ["N", 0.9169, 0.89, 0.4282], ["O", 0.2397, 0.8854, 0.8168], ["O", 0.9651, 0.268, 0.8053], ["O", 0.4188, 0.798, 0.5622], ["B", 0.3227, 0.5167, 0.531], ["O", 0.9611, 0.5002, 0.775], ["Ga", 0.1184, 0.2771, 0.5824], ["O", 0.8503, 0.9888, 0.7415], ["O", 0.0892, 0.9397, 0.652], ["N", 0.3292, 0.8994, 0.6934], ["Ga", 0.4629, 0.0701, 0.7967], ["B", 0.5092, 0.2343, 0.5395], ["O", 0.0936, 0.7608, 0.7091], ["O", 0.6581, 0.8693, 0.46], ["Ga", 0.4413, 0.9717, 0.7232], ["B", 0.7331, 0.5291, 0.8218], ["Ga", 0.4906, 0.3563, 0.795], ["Ga", 0.1828, 0.415, 0.9105], ["Ga", 0.8197, 0.2831, 0.8396], ["B", 0.1045, 0.1874, 0.9342], ["O", 0.4168, 0.8583, 0.982], ["O", 0.6686, 0.5999, 0.5976], ["N", 0.2429, 0.335, 0.6147], ["B", 0.1217, 0.6337, 0.4546], ["O", 0.3387, 0.379, 0.7788], ["B", 0.0363, 0.7239, 0.833], ["Ga", 0.3915, 0.6744, 0.5973], ["Ga", 0.9133, 0.9396, 0.4766], ["O", 0.6198, 0.1891, 0.5322], ["O", 0.2147, 0.6805, 0.4366], ["O", 0.4308, 0.2605, 0.5105], ["N", 0.5761, 0.9848, 0.6036], ["O", 0.3054, 0.4173, 0.6806], ["B", 0.8205, 0.826, 0.9452], ["O", 0.8384, 0.717, 0.5891], ["O", 0.5862, 0.988, 0.6944], ["B", 0.4242, 0.5514, 0.8372], ["B", 0.1222, 0.9184, 0.8186], ["O", 0.4744, 0.2518, 0.5748], ["B", 0.6145, 0.6031, 0.6312], ["O", 0.3398, 0.0593, 0.7577], ["O", 0.7664, 0.0349, 0.4839], ["O", 0.1049, 0.082, 0.4253], ["O", 0.402, 0.3539, 0.9922], ["O", 0.7392, 0.5754, 0.8559], ["O", 0.1295, 0.6296, 0.9742], ["Ga", 0.9044, 0.421, 0.5431], ["Ga", 0.9545, 0.1041, 0.8146], ["O", 0.006, 0.0534, 0.5031], ["Ga", 0.3557, 0.1943, 0.603], ["O", 0.1426, 0.5403, 0.8838], ["Ga", 0.8086, 0.5868, 0.6786], ["Ga", 0.0255, 0.2102, 0.4982], ["Ga", 0.8913, 0.1978, 0.5996], ["O", 0.0807, 0.1548, 0.9703], ["Ga", 0.2278, 0.3452, 0.4929], ["B", 0.0302, 0.5786, 0.8859], ["O", 0.7138, 0.5886, 0.7888], ["B", 0.6015, 0.2709, 0.7315], ["O", 0.8154, 0.3215, 0.8883], ["O", 0.878, 0.7119, 0.704], ["O", 0.5984, 0.3764, 0.7521], ["O", 0.8965, 0.8614, 0.5226], ["Ga", 0.7964, 0.6048, 0.901], ["B", 0.4202, 0.73, 0.5296], ["B", 0.2279, 0.0174, 0.9094], ["O", 0.6789, 0.2357, 0.453], ["O", 0.5955, 0.6626, 0.4249], ["O", 0.3874, 0.2391, 0.6539], ["O", 0.2819, 0.5557, 0.6151], ["O", 0.5144, 0.0526, 0.9262], ["B", 0.0678, 0.5997, 0.521], ["O", 0.4677, 0.8035, 0.8997], ["O", 0.6029, 0.6513, 0.9832], ["Ga", 0.7544, 0.198, 0.5013], ["O", 0.4328, 0.6407, 0.8624], ["B", 0.6123, 0.6052, 0.9483], ["B", 0.2691, 0.4489, 0.5971], ["O", 0.5003, 0.2531, 0.7101], ["O", 0.4097, 0.9949, 0.8378], ["O", 0.0742, 0.6603, 0.8028]]}, "structure_after_r2scan": {"lattice_angstrom": [[11.355, 0.0, 0.0], [0.0, 11.355, 0.0], [0.0, 0.0, 35.587]], "sites_fractional": [["Ga", 0.9994, 0.9874, 0.3984], ["In", 0.1961, 0.2136, 0.4085], ["Ga", 0.986, 0.5018, 0.3933], ["In", 0.2685, 0.782, 0.3981], ["Ga", 0.4962, 0.9893, 0.3899], ["In", 0.7668, 0.2668, 0.3995], ["Ga", 0.5367, 0.5585, 0.3902], ["In", 0.7647, 0.7901, 0.4068], ["P", 0.1139, 0.3679, 0.3611], ["P", 0.3706, 0.1319, 0.363], ["P", 0.1159, 0.8738, 0.3568], ["P", 0.3825, 0.6372, 0.3568], ["P", 0.6121, 0.3832, 0.3631], ["P", 0.887, 0.1273, 0.36], ["P", 0.6225, 0.8683, 0.356], ["P", 0.8748, 0.64, 0.3603], ["Ga", 0.0008, 0.2492, 0.3194], ["In", 0.2509, 0.0036, 0.3189], ["Ga", 0.9988, 0.7479, 0.3188], ["In", 0.2481, 0.495, 0.3205], ["Ga", 0.493, 0.2499, 0.3212], ["In", 0.7532, 0.0046, 0.3192], ["Ga", 0.5035, 0.7514, 0.3168], ["In", 0.7518, 0.5039, 0.3197], ["P", 0.1144, 0.125, 0.2792], ["P", 0.3856, 0.375, 0.2792], ["P", 0.1144, 0.625, 0.2792], ["P", 0.3856, 0.875, 0.2792], ["P", 0.6144, 0.125, 0.2792], ["P", 0.8856, 0.375, 0.2792], ["P", 0.6144, 0.625, 0.2792], ["P", 0.8856, 0.875, 0.2792], ["Ga", 0.0, 0.0, 0.2393], ["In", 0.25, 0.25, 0.2393], ["Ga", 0.0, 0.5, 0.2393], ["In", 0.25, 0.75, 0.2393], ["Ga", 0.5, 0.0, 0.2393], ["In", 0.75, 0.25, 0.2393], ["Ga", 0.5, 0.5, 0.2393], ["In", 0.75, 0.75, 0.2393], ["P", 0.1144, 0.375, 0.1994], ["P", 0.3856, 0.125, 0.1994], ["P", 0.1144, 0.875, 0.1994], ["P", 0.3856, 0.625, 0.1994], ["P", 0.6144, 0.375, 0.1994], ["P", 0.8856, 0.125, 0.1994], ["P", 0.6144, 0.875, 0.1994], ["P", 0.8856, 0.625, 0.1994], ["Ga", 0.0, 0.25, 0.1595], ["In", 0.25, 0.0, 0.1595], ["Ga", 0.0, 0.75, 0.1595], ["In", 0.25, 0.5, 0.1595], ["Ga", 0.5, 0.25, 0.1595], ["In", 0.75, 0.0, 0.1595], ["Ga", 0.5, 0.75, 0.1595], ["In", 0.75, 0.5, 0.1595], ["P", 0.1144, 0.125, 0.1197], ["P", 0.3856, 0.375, 0.1197], ["P", 0.1144, 0.625, 0.1197], ["P", 0.3856, 0.875, 0.1197], ["P", 0.6144, 0.125, 0.1197], ["P", 0.8856, 0.375, 0.1197], ["P", 0.6144, 0.625, 0.1197], ["P", 0.8856, 0.875, 0.1197], ["Ga", 0.9991, 0.9979, 0.0774], ["In", 0.2475, 0.25, 0.0792], ["Ga", 0.0013, 0.4975, 0.079], ["In", 0.2466, 0.7523, 0.0794], ["Ga", 0.5026, 0.996, 0.0815], ["In", 0.7563, 0.2451, 0.0806], ["Ga", 0.5011, 0.5011, 0.081], ["In", 0.7558, 0.747, 0.078], ["P", 0.1156, 0.3754, 0.0379], ["P", 0.3822, 0.1136, 0.0424], ["P", 0.1109, 0.869, 0.0361], ["P", 0.3837, 0.6209, 0.0418], ["P", 0.6303, 0.3858, 0.0433], ["P", 0.877, 0.1198, 0.0365], ["P", 0.6225, 0.8845, 0.0411], ["P", 0.8902, 0.6171, 0.0376], ["Ga", 0.9898, 0.2548, 0.0008], ["In", 0.2677, 0.9726, 0.9995], ["Ga", 0.0182, 0.7199, 0.9946], ["In", 0.2459, 0.512, 0.9984], ["Ga", 0.5071, 0.2529, 0.0157], ["In", 0.7226, 0.022, 0.9928], ["Ga", 0.5024, 0.7524, 0.0083], ["In", 0.7691, 0.4835, 0.9958], ["B", 0.5122, 0.1497, 0.9464], ["O", 0.0508, 0.6332, 0.5575], ["O", 0.132, 0.2247, 0.7464], ["Ga", 0.655, 0.0299, 0.5646], ["O", 0.8008, 0.1214, 0.8323], ["O", 0.3068, 0.547, 0.8182], ["O", 0.3638, 0.7929, 0.6322], ["O", 0.5781, 0.1935, 0.6535], ["O", 0.8823, 0.3495, 0.9727], ["O", 0.1388, 0.1023, 0.9082], ["O", 0.9893, 0.67, 0.8652], ["O", 0.7969, 0.5237, 0.5528], ["B", 0.0499, 0.5484, 0.7883], ["O", 0.4419, 0.7375, 0.4949], ["O", 0.3095, 0.4177, 0.9387], ["O", 0.0329, 0.8949, 0.5772], ["O", 0.0929, 0.2989, 0.4622], ["O", 0.6478, 0.6102, 0.6649], ["Ga", 0.0255, 0.3488, 0.7682], ["O", 0.7826, 0.0389, 0.6595], ["B", 0.5936, 0.1487, 0.4406], ["B", 0.3453, 0.7843, 0.6719], ["O", 0.5368, 0.613, 0.916], ["O", 0.2987, 0.4721, 0.4959], ["O", 0.3774, 0.6034, 0.5439], ["Ga", 0.8994, 0.3715, 0.6786], ["B", 0.4757, 0.6879, 0.8922], ["O", 0.8608, 0.2322, 0.6516], ["O", 0.5464, 0.9754, 0.7648], ["Ga", 0.968, 0.4175, 0.4644], ["B", 0.1134, 0.2643, 0.7099], ["Ga", 0.6215, 0.0366, 0.6497], ["O", 0.1105, 0.6561, 0.4947], ["O", 0.5882, 0.1684, 0.9773], ["B", 0.4129, 0.2053, 0.4759], ["B", 0.2641, 0.3039, 0.6606], ["Ga", 0.3525, 0.5384, 0.6638], ["O", 0.48, 0.5729, 0.6283], ["Ga", 0.6795, 0.0253, 0.7363], ["B", 0.384, 0.3336, 0.9546], ["O", 0.0437, 0.1236, 0.5986], ["B", 0.7668, 0.6036, 0.5799], ["Ga", 0.9527, 0.7568, 0.5629], ["O", 0.1718, 0.2364, 0.6785], ["Ga", 0.4333, 0.9121, 0.9328], ["Ga", 0.133, 0.9842, 0.6099], ["B", 0.4833, 0.2188, 0.674], ["O", 0.8978, 0.4983, 0.6489], ["O", 0.0231, 0.841, 0.83], ["O", 0.7838, 0.7502, 0.9168], ["O", 0.4323, 0.2396, 0.936], ["O", 0.9394, 0.5263, 0.9087], ["O", 0.6823, 0.1883, 0.7347], ["Ga", 0.9181, 0.3586, 0.921], ["Ga", 0.9315, 0.9906, 0.5505], ["O", 0.0219, 0.3471, 0.7121], ["N", 0.2875, 0.03, 0.5966], ["B", 0.9401, 0.0227, 0.7253], ["O", 0.4891, 0.1296, 0.4592], ["O", 0.7578, 0.9281, 0.9473], ["Ga", 0.4135, 0.9258, 0.599], ["O", 0.9327, 0.1155, 0.7001], ["N", 0.8106, 0.0904, 0.5663], ["O", 0.145, 0.2431, 0.5315], ["O", 0.6163, 0.0881, 0.4092], ["N", 0.0712, 0.2993, 0.9198], ["O", 0.5015, 0.4701, 0.8293], ["O", 0.313, 0.2431, 0.4583], ["O", 0.9588, 0.3271, 0.5841], ["O", 0.5159, 0.2022, 0.8068], ["O", 0.789, 0.4445, 0.7122], ["B", 0.6694, 0.945, 0.491], ["Ga", 0.7251, 0.4519, 0.7594], ["O", 0.8807, 0.3935, 0.4193], ["N", 0.0381, 0.5478, 0.4403], ["O", 0.3404, 0.6755, 0.6875], ["B", 0.2907, 0.939, 0.844], ["O", 0.7459, 0.4036, 0.8118], ["N", 0.8789, 0.2962, 0.5023], ["O", 0.2689, 0.4346, 0.5591], ["Ga", 0.1716, 0.0746, 0.7648], ["N", 0.0844, 0.0349, 0.8073], ["O", 0.2334, 0.9436, 0.8784], ["O", 0.42, 0.8736, 0.4214], ["B", 0.9756, 0.7263, 0.7073], ["O", 0.1449, 0.4655, 0.7856], ["O", 0.7087, 0.5318, 0.9415], ["Ga", 0.5163, 0.7807, 0.4522], ["O", 0.9203, 0.8075, 0.9662], ["B", 0.2672, 0.4608, 0.7952], ["O", 0.0234, 0.475, 0.5156], ["O", 0.0598, 0.986, 0.7315], ["Ga", 0.1549, 0.8974, 0.6961], ["B", 0.8528, 0.124, 0.6716], ["O", 0.6099, 0.9419, 0.5232], ["O", 0.2802, 0.9839, 0.9406], ["N", 0.9082, 0.8846, 0.4283], ["O", 0.2263, 0.8817, 0.8163], ["O", 0.9563, 0.2661, 0.8054], ["O", 0.4133, 0.787, 0.5625], ["B", 0.3153, 0.5054, 0.5313], ["O", 0.9528, 0.4987, 0.7737], ["Ga", 0.1129, 0.2629, 0.5829], ["O", 0.842, 0.9832, 0.7431], ["O", 0.0831, 0.9218, 0.6528], ["N", 0.3208, 0.888, 0.6945], ["Ga", 0.4516, 0.0634, 0.7979], ["B", 0.5036, 0.2244, 0.5409], ["O", 0.0825, 0.7502, 0.7118], ["O", 0.6517, 0.8664, 0.4615], ["Ga", 0.4317, 0.9609, 0.7248], ["B", 0.7255, 0.5285, 0.8204], ["Ga", 0.479, 0.3497, 0.7961], ["Ga", 0.1777, 0.4106, 0.9107], ["Ga", 0.8098, 0.2813, 0.8392], ["B", 0.0979, 0.1831, 0.9341], ["O", 0.4092, 0.8557, 0.9816], ["O", 0.6576, 0.5829, 0.5969], ["N", 0.2358, 0.3237, 0.6151], ["B", 0.1209, 0.6274, 0.4561], ["O", 0.3255, 0.3693, 0.7812], ["B", 0.0277, 0.7217, 0.8327], ["Ga", 0.3792, 0.6639, 0.5977], ["Ga", 0.9048, 0.9305, 0.477], ["O", 0.6169, 0.1875, 0.5337], ["O", 0.2137, 0.6784, 0.439], ["O", 0.4238, 0.247, 0.5118], ["N", 0.5674, 0.9762, 0.6047], ["O", 0.2961, 0.4052, 0.6807], ["B", 0.823, 0.8262, 0.9437], ["O", 0.8248, 0.7043, 0.5885], ["O", 0.5765, 0.9766, 0.6962], ["B", 0.4169, 0.5509, 0.8361], ["B", 0.109, 0.916, 0.818], ["O", 0.4674, 0.2367, 0.5763], ["B", 0.6032, 0.5906, 0.6305], ["O", 0.3296, 0.0508, 0.7582], ["O", 0.7596, 0.0301, 0.4851], ["O", 0.0993, 0.0763, 0.4264], ["O", 0.4009, 0.354, 0.9918], ["O", 0.7381, 0.5777, 0.8539], ["O", 0.1288, 0.6246, 0.9739], ["Ga", 0.8989, 0.4087, 0.5436], ["Ga", 0.9427, 0.102, 0.814], ["O", 0.9977, 0.0428, 0.504], ["Ga", 0.3484, 0.1799, 0.6043], ["O", 0.1385, 0.5363, 0.8841], ["Ga", 0.7961, 0.5788, 0.6782], ["Ga", 0.0191, 0.1991, 0.4982], ["Ga", 0.8864, 0.1859, 0.6007], ["O", 0.0795, 0.1536, 0.9708], ["Ga", 0.2241, 0.3304, 0.4941], ["B", 0.0269, 0.5763, 0.8861], ["O", 0.7017, 0.5842, 0.787], ["B", 0.5873, 0.2593, 0.7328], ["O", 0.8097, 0.3224, 0.8876], ["O", 0.8676, 0.7029, 0.7034], ["O", 0.5839, 0.367, 0.7523], ["O", 0.886, 0.8507, 0.5229], ["Ga", 0.7931, 0.6039, 0.8996], ["B", 0.4146, 0.7191, 0.5299], ["B", 0.2158, 0.0114, 0.9091], ["O", 0.6744, 0.232, 0.4529], ["O", 0.597, 0.663, 0.4242], ["O", 0.3727, 0.2223, 0.6558], ["O", 0.2691, 0.5453, 0.6153], ["O", 0.5155, 0.0469, 0.9288], ["B", 0.0615, 0.5907, 0.5222], ["O", 0.4603, 0.8031, 0.899], ["O", 0.596, 0.65, 0.9812], ["Ga", 0.7468, 0.1934, 0.5009], ["O", 0.4271, 0.6426, 0.8604], ["B", 0.6088, 0.6053, 0.9462], ["B", 0.26, 0.4374, 0.5975], ["O", 0.4854, 0.238, 0.712], ["O", 0.394, 0.9919, 0.839], ["O", 0.0639, 0.6571, 0.8026]]}, "definitions": "The barrier for holes is the channel's valence edge less the insulator's, and that for electrons is the insulator's conduction edge less the channel's. By our own rule, the glass's valence edge passes over one filled level for every 20 anions, which in oxides usually puts it 0.2 to 0.7 eV under the highest, and with nitrogen can put it further. Its conduction edge passes over up to as many empty levels that are spread over fewer than ten atoms.", "run_times": ["r²SCAN and HSE06 on the channel's crystal in our DFT code (8 atoms): 85 s on 16 vCPUs (Intel Xeon).", "melt, quench and vibrations of the glass with PET-MAD, 6 runs (131 atoms): 3,171 to 3,318 s each on 4 vCPUs (AMD EPYC).", "r²SCAN relaxation of the glass in our DFT code, 6 runs (131 atoms): 313 to 1,326 s each on 16 vCPUs (Intel Xeon).", "levels of the glass in our DFT code, once with HSE06 and twice with dielectric-dependent PBE0, 6 runs (131 atoms): 345 to 1,066 s each on 16 vCPUs (AMD EPYC, Intel Xeon).", "melt and quench of the insulator on the channel with PET-MAD, 10 runs (265 atoms): 756 to 1,950 s each on 16 vCPUs (AMD EPYC, Intel Xeon).", "r²SCAN relaxation of the stack in our DFT code, 10 runs (265 atoms): 202 to 1,606 s each on 16 vCPUs (AMD EPYC, Intel Xeon)."]}